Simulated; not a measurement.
{"formula": "Y4Fe3IrSi4", "space_group": "P-4m2", "property": "electric field gradients and quadrupole couplings", "method": {"name": "r²SCAN", "program": "dft", "known_error": "These runs use the DFT code's usual PAW data, as the ground state did."}, "notes": ["The gradients are for atoms at rest. Vzz is the tensor's principal value of largest size. A coupling is the size of eQVzz/h, for the isotope's tabulated quadrupole moment Q (Stone, IAEA, INDC(NDS)-0833, 2021). A site's number counts its element's sites in the structure's order.", "Spin–orbit coupling is left out, which can move the gradients at and beside Ir. In our tests it moved some heavy elements' by next to nothing, and Bi's in Bi₂Se₃ by over half.", "The remaining notes are on the crystal's structure and ground state.", "r²SCAN puts the magnetic metals Cr, Fe and Co too low in energy beside many of their compounds, so one that has been made can seem unstable, most of all where that element is among its competing phases.", "r²SCAN can give a metal moments that are too large, or that the real one lacks, and can choose the wrong order."], "caution": "Some of these results are doubtful; see the notes after them.", "structure": {"cell": {"a": 4.041, "c": 13.435}, "sites": [["Y", "2g", 0, 0.5, 0.164], ["Y", "2g", 0, 0.5, 0.6613], ["Fe", "1a", 0, 0, 0], ["Fe", "1b", 0.5, 0.5, 0], ["Fe", "1c", 0.5, 0.5, 0.5], ["Ir", "1d", 0, 0, 0.5], ["Si", "2g", 0, 0.5, 0.4056], ["Si", "2g", 0, 0.5, 0.9007]], "relaxed_in": "r²SCAN", "starting_structure": "a calculated one, made by putting other elements into a structure from the Materials Project or the Crystallography Open Database and relaxing it with the learned potential PET-OMat"}, "values": {"sites": {"Y1": {"Vzz_1e21_V_per_m2": -0.34, "asymmetry": 0.94}, "Y2": {"Vzz_1e21_V_per_m2": -1.26, "asymmetry": 0.72}, "Fe1": {"Vzz_1e21_V_per_m2": -1.55, "asymmetry": 0.15}, "Fe2": {"Vzz_1e21_V_per_m2": 1.28, "asymmetry": 0.89}, "Fe3": {"Vzz_1e21_V_per_m2": -2.26, "asymmetry": 0.52}, "Ir": {"Vzz_1e21_V_per_m2": 10.5, "asymmetry": 0.35, "Vzz_axis": "along c", "isotope": "191Ir", "quadrupole_coupling_size_MHz": 208, "highest_NQR_line_MHz": 106}, "Si1": {"Vzz_1e21_V_per_m2": 0.21, "asymmetry": 0.59}, "Si2": {"Vzz_1e21_V_per_m2": 0.69, "asymmetry": 0.5}}}, "ground_state": {"method": "r²SCAN", "program": "dft", "energy_above_hull_meV_per_atom": 69, "magnetic_order": "ferrimagnetic"}, "notes_on_the_results": {"notes": ["The gradient at Ir is less sure than the known error says.", "At Y1, Y2, Fe1, Fe2, Fe3, Si1 and Si2, a coarser mesh of k-points may change the gradient by up to a quarter, or by 0.04 × 10²¹ V/m² where it is small.", "The gradients are those of the magnetic state, whose order, uneven filling of the orbitals or slight distortion can give a site a gradient or an asymmetry that the structure's symmetry forbids. Where it makes a site's atoms differ, the largest is given. Vzz runs from −1.55 to −1.43 at Fe1 and from −0.78 to +1.28 at Fe2. An NQR line leaves out the hyperfine field of that order, which would split it.", "Where the asymmetry is near 1, Vzz's sign and axis say little.", "The remaining notes are on the crystal's structure and ground state.", "In its magnetic order, a distortion strains the crystal by up to 0.5%, which is averaged out in the structure that is given."]}, "run_times": {"this_property": ["r²SCAN single point with electric field gradients (24 atoms, 480 k-points, spin-polarised): 14 min on 16 vCPUs (Intel Xeon).", "r²SCAN single point with electric field gradients on a coarser k-mesh as a check (24 atoms, 200 k-points, spin-polarised): 8.4 min on 16 vCPUs (Intel Xeon).", "Together these used 5.9 vCPU-hours."]}}